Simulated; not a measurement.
{"formula": "Ti6NiPd5", "space_group": "C2/m", "property": "magnetic ground state among collinear orders", "method": {"name": "r²SCAN", "program": "dft", "known_error": "On metals with no moment on V to Ni or in an f shell in our tests, it told rightly whether a magnet has a net moment or is an antiferromagnet in 4 of 7, gave moments to 7 of 18 that have no magnetic order, and made weak magnets' moments several times too large. Its competing phases and elements may have used any of our builds. Put on one zero, their energies agreed within 0.13 meV per atom in nine of ten, but about one magnetic run in fifty ended in another state."}, "notes": ["The moments are spins alone, and a site's is that within a sphere whose radius is about 0.4 of its atom's shortest bond.", "A label such as Ti1 counts that element's sites, in the structure's order.", "r²SCAN can give a metal moments that are too large, or that the real one lacks, and can choose the wrong order."], "caution": "Some of these results are doubtful; see the notes after them.", "structure": {"cell": {"a": 13.59, "b": 5.635, "c": 4.731, "beta": 92.59}, "sites": [["Ti", "4g", 0, 0.2428, 0], ["Ti", "8j", 0.1615, 0.2456, 0.6691], ["Ni", "2c", 0, 0, 0.5], ["Pd", "2d", 0, 0.5, 0.5], ["Pd", "4i", 0.1678, 0, 0.1798], ["Pd", "4i", 0.3313, 0, 0.8287]], "relaxed_in": "r²SCAN", "starting_structure": "a calculated one from the Alexandria database"}, "values": {"magnetic_order": "antiferromagnetic", "kind_of_order_is_decided_in_this_method": true, "net_moment_μB_per_formula_unit": 0.0, "site_moments_μB": {"Ti1": [0.67, -0.67], "Ti2": [0.57, -0.57]}, "list_of_orders": [{"order": "the ground state's order (spins opposed in none of the Ti1–Ti1 pairs at 2.74 Å, none of the Ti1–Ti2 pairs at 2.75 Å, none of the Ti2–Ti2 pairs at 2.94 Å and all of the Ti1–Ti2 pairs at 3.78 Å)", "energy_meV_per_magnetic_atom": -7.4}, {"order": "spins opposed in none of the Ti1–Ti1 pairs at 2.74 Å, none of the Ti1–Ti2 pairs at 2.75 Å, all of the Ti2–Ti2 pairs at 2.94 Å and all of the Ti1–Ti2 pairs at 3.78 Å", "energy_meV_per_magnetic_atom": -5.6}, {"order": "spins opposed in none of the Ti1–Ti1 pairs at 2.74 Å, none of the Ti1–Ti2 pairs at 2.75 Å, all of the Ti2–Ti2 pairs at 2.94 Å and none of the Ti1–Ti2 pairs at 3.78 Å", "energy_meV_per_magnetic_atom": -3.1}, {"order": "parallel spins", "energy_meV_per_magnetic_atom": 0}, {"order": "spins opposed in all of the Ti1–Ti1 pairs at 2.74 Å, half of the Ti1–Ti2 pairs at 2.75 Å, half of the Ti2–Ti2 pairs at 2.94 Å and half of the Ti1–Ti2 pairs at 3.78 Å", "energy_meV_per_magnetic_atom": 16.5}]}, "ground_state": {"method": "r²SCAN", "program": "dft", "energy_above_hull_meV_per_atom": 33}, "notes_on_the_results": {"notes": ["By their coarse meshes of k-points, the list's energies can be several meV off.", "Spins are parallel out to 2.95 Å, and opposed in all of the Ti1–Ti2 pairs at 3.77 Å and in all of the Ti2–Ti2 pairs at 3.86 Å.", "This is the lowest state found from 27 collinear starts. The list's distances and energies, per Ti, are from rougher runs with fewer k-points, on the structure relaxed from parallel spins. With the two compared states relaxed and with the full k-points, this state lies 7.4 meV per Ti below parallel spins. The list leaves out further states, from +5.8 up."]}}